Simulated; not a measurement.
{"material": "Pa-3 CoS₂(100) on Fd-3m HfMo₂(100)", "family": "joints between two conductors", "design": {"substrate": "HfMo2", "film": "CoS2", "fit": 1}, "method": "One abrupt interface between two stoichiometric slabs in vacuum, at 0 K, with the film strained to the substrate. Indices are on the axes of each space group's standard setting. Each crystal was relaxed beforehand in r²SCAN+rVV10 in VASP. The learned potential PET-MAD ranked its faces and endings, and with D3 chose the arrangement, and but for magnetic metals and some other magnets set the film's thinning and inner displacements and each slab's far face, which DFT holds as they are. r²SCAN+rVV10 in our DFT code (PAW, 480 eV, dipole correction) relaxed up to 6 Å on each side of the interface, and the same atoms of each slab alone, for up to three pairs of endings. The values are those of the pair with the highest work of separation less the cost of its two cuts, which is the potential's less what the bare slabs gain in DFT.", "check_against_measurements": {"summary": "The works were compared with published values for 30 pairs. The 6 pairs of solid elements, whose values rest on estimated surface energies, were 0.27 J/m² off (root mean square), but the 24 of a metal on a carbide, nitride or boride, mostly measured as liquid drops and then raised by 28% (the median by which the solid metals' calculated surface energies exceed their liquids' measured surface tensions), were 1.3 J/m² too high on average, and their differences hardly beat predicting none (1.15 against 1.26 J/m²). The work functions of 41 faces, nearly all of elements, were 0.31 eV off, and 0.11 eV too low on average. Works between other compounds, and the distance, are unchecked. About a fifth of the library was added after this comparison: most of its magnets, ordered alloys and semimetals, every crystal of over 24 atoms, and those with Pr, Nd or a noble gas.", "properties": {"work of separation": {"bar": "missed, with an error in a change of 1.18 J/m², against a bar of 0.45 and 1.44 for predicting no change", "least_change_taken_as_resolved": "1.45 J/m²"}, "contact potential": {"bar": "missed, with an error in a change of 0.41 eV, against a bar of 0.30 and 0.82 for predicting no change", "least_change_taken_as_resolved": "0.45 eV"}}}, "warnings": ["r²SCAN often makes a magnetic metal's moments too large, as it may CoS₂'s.", "Nothing tests how far the two crystals would react in time, or whether this interface could be grown. Other faces, endings or oxygen contents can give very different values."], "caution": "Some of these results are doubtful; see the notes after them.", "substrate": {"formula": "HfMo2", "space_group": "Fd-3m", "lattice_lengths_A": [7.535, 7.535, 7.535], "face": "(100)", "cells_in_the_ending": 1, "outer_planes_before_relaxing": "Mo, Hf at 0.9 Å, Mo₂ at 1.9 Å, Hf at 2.8 Å (the cut goes through a plane of Mo₂, and leaves it partly filled, with Mo)", "on_the_relaxed_bare_face": "each element's outermost atom lies at a depth of 0.0 Å for Mo and 0.8 Å for Hf", "bare_work_function_eV": 3.56}, "film": {"formula": "CoS2", "space_group": "Pa-3", "lattice_lengths_A": [5.504, 5.504, 5.504], "face": "(100)", "cells_in_the_ending": 1, "outer_planes_before_relaxing": "S₂, Co₂ at 0.6 Å, S₂ at 1.2 Å, S₂ at 2.8 Å", "on_the_relaxed_bare_face": "each element's outermost atom lies at a depth of 0.0 Å for S and 0.7 Å for Co", "note": "The lattice lengths are the unstrained crystal's, and the bare levels the strained film's.", "bare_work_function_eV": 4.45}, "fit": "1 cell of CoS₂(100) on 1 of HfMo₂(100), with [010] along [011], in 28.4 Å² and 51 atoms; the film is strained by −3.2% and −3.2% in the plane and +3.5% along its normal", "values": {"work_of_separation_J_per_m2": 4.06, "shortest_distance_across_A": 2.32, "contact_potential_eV": 0.89}, "standard_errors": {"work_of_separation_J_per_m2": 0.14, "contact_potential_eV": 0.08, "shortest_distance_across_A": 0.02}, "definitions": {"work_of_separation_J_per_m2": "The energy to part the interface into two relaxed slabs, with the film still strained.", "shortest_distance_across_A": "The shortest distance between an atom of the substrate and one of the film.", "contact_potential_eV": "The film's work function less the substrate's, on the bare faces that join.", "standard_errors": "Rough allowances for tied endings, a field in a slab, charge in r²SCAN's bands or a semimetal's gap on the k-mesh. They aren't statistical, and leave out the method's own error."}, "search": ["the learned potential PET-MAD, with D3's dispersion, relaxed 56 placings of 3 pairs of endings, and has a work of separation of 2.96 J/m² for this one", "HfMo₂ ends, before relaxing and in one cell of its face, in Mo, Hf at 0.9 Å, Mo₂ at 1.9 Å, Hf at 2.8 Å (the cut goes through a plane of Mo₂, and leaves it partly filled, with Mo)", "CoS₂ ends, before relaxing and in one cell of its face, in S₂, Co₂ at 0.6 Å, S₂ at 1.2 Å, S₂ at 2.8 Å", "the potential has no spin, and was given Ni in place of Co", "in the search, magnetic CoS₂ kept its bulk's structure throughout"], "other_endings": ["in the same DFT with HfMo₂ ending in Hf, Mo₂ at 0.9 Å, Hf at 1.9 Å, Mo₂ at 2.8 Å, which ranks 0.00 J/m² behind: contact potential +0.73 eV and work of separation 3.79 J/m², with a bare work function of 3.71 eV for HfMo₂ and S–Mo nearest across (its joined cell's furthest atom, of S, moved 0.81 Å; less sure, for the start of a reaction or of mixing and moments that reversed or collapsed)", "in the same DFT with HfMo₂ ending in Mo₂, Hf at 0.9 Å, Mo₂ at 1.9 Å, Hf at 2.8 Å, which ranks 0.36 J/m² behind: contact potential +0.72 eV and work of separation 3.40 J/m², with a bare work function of 3.73 eV for HfMo₂ and S–Mo nearest across (its joined cell's furthest atom, of S, moved 1.18 Å; less sure, for the start of a reaction or of mixing)", "another pair of endings ties with the first, in this ranking or in the potential's alone, so its values could have come first"], "bonding": "shortest distance across 2.32 Å (S–Mo, the film's atom first); contacts within 1.17 times their covalent radii and 0.7 Å of both atoms' shortest: S–Mo 24.7 per nm² at 2.32–2.74 Å, Co–Mo 7.0 per nm² at 2.54–2.88 Å, S–Hf 17.6 per nm² at 2.63–3.06 Å, Co–Hf 7.0 per nm² at 2.95–2.96 Å", "magnetism": ["bulk CoS₂ is ferromagnetic, with 1.0 µB on Co and 1.0 µB for each formula unit, which came lowest from 6 collinear starts in VASP's r²SCAN before it was relaxed, by 59 meV for each magnetic atom; longer and non-collinear orders weren't tried, and the real crystal's may differ", "in our DFT code's spheres, which differ from VASP's, its magnetic atoms nearest the interface have 0.5 to 0.6 µB on Co, against 1.0 µB on Co at the bare face; inside the slab they have 1.0 µB on Co", "with spins started as in the bulk, the joined cell has 8.5 µB, and its parts 10.0"], "moments_of_the_structures_atoms_bohr_magnetons": [-0.01, -0.0, 0.0, 0.0, -0.0, -0.0, -0.0, 0.0, -0.0, 0.0, 0.0, -0.01, -0.0, 0.0, 0.01, 0.01, 0.0, 0.0, 0.01, 0.0, -0.08, -0.04, -0.04, 1.03, 1.03, -0.02, -0.02, 0.02, 0.01, 0.95, 0.94, -0.01, -0.01, 0.0, 0.0, 1.02, 0.97, -0.01, 0.0, -0.0, -0.0, 0.94, 0.63, -0.02, -0.01, -0.01, 0.01, 0.64, 0.46, -0.02, -0.0], "structure": {"cell_A": [[5.328, 0.0, 0.0], [0.0, 5.328, 0.0], [0.0, 0.0, 40.32]], "symbols": "Mo Hf Mo Mo Hf Mo Mo Hf Mo Mo Hf Mo Mo Hf Mo Mo Hf Mo Mo Hf Mo S S Co Co S S S S Co Co S S S S Co Co S S S S Co Co S S S S Co Co S S", "substrate_atoms": 21, "positions_from_the_learned_potential_A": [[2.66, 1.36, 7.16], [0.0, 0.07, 7.93], [1.34, 2.65, 8.67], [3.99, 2.65, 8.67], [2.67, 0.01, 9.64], [0.0, 3.99, 10.53], [0.0, 1.34, 10.6], [2.66, 2.68, 11.51], [4.0, -0.0, 12.44], [1.33, -0.0, 12.44], [-0.0, 2.66, 13.38], [2.66, 1.35, 14.31], [2.66, 3.99, 14.29], [5.32, 0.0, 15.26], [1.31, 2.67, 16.19], [4.0, 2.67, 16.21], [2.64, 0.01, 16.91], [5.29, 4.05, 18.18], [5.3, 1.25, 18.17], [2.6, 2.72, 18.91], [2.83, 0.09, 19.44], [3.37, 0.54, 33.16], [1.88, 3.21, 33.16], [1.29, 1.13, 32.53], [3.96, 3.79, 32.53], [4.54, 1.71, 31.91], [0.71, 4.38, 31.91], [3.37, 4.38, 30.31], [1.88, 1.71, 30.31], [1.29, 3.79, 29.68], [3.96, 1.13, 29.68], [4.54, 3.21, 29.06], [0.71, 0.54, 29.06], [3.37, 0.54, 27.46], [1.88, 3.21, 27.46], [1.29, 1.13, 26.84], [3.96, 3.79, 26.84], [4.54, 1.71, 26.21], [0.71, 4.38, 26.21], [3.37, 4.38, 24.61], [1.88, 1.71, 24.61], [1.29, 3.79, 23.99], [3.96, 1.13, 23.99], [4.54, 3.21, 23.36], [0.71, 0.54, 23.36], [3.37, 0.54, 21.76], [1.88, 3.21, 21.76], [1.29, 1.13, 21.14], [3.96, 3.79, 21.14], [4.54, 1.71, 20.51], [0.71, 4.38, 20.51]], "relaxed_positions_A": [[2.66, 1.36, 7.16], [0.0, 0.07, 7.93], [1.34, 2.65, 8.67], [3.99, 2.65, 8.67], [2.67, 0.01, 9.64], [0.0, 3.99, 10.53], [0.0, 1.34, 10.6], [2.66, 2.68, 11.51], [4.0, 0.0, 12.44], [1.33, 0.0, 12.44], [0.0, 2.66, 13.38], [2.63, 1.34, 14.33], [2.63, 4.0, 14.32], [5.28, -0.01, 15.25], [1.26, 2.67, 16.22], [3.91, 2.69, 16.2], [2.6, 0.03, 17.06], [5.15, 3.99, 18.14], [5.23, 1.3, 18.0], [2.47, 2.73, 19.19], [3.76, 0.24, 19.87], [3.35, 0.42, 33.28], [1.86, 3.09, 33.28], [1.27, 1.01, 32.65], [3.94, 3.67, 32.65], [4.52, 1.59, 32.03], [0.69, 4.25, 32.03], [3.35, 4.25, 30.43], [1.86, 1.59, 30.43], [1.27, 3.67, 29.81], [3.94, 1.01, 29.81], [4.52, 3.09, 29.18], [0.69, 0.42, 29.18], [3.35, 0.42, 27.58], [1.86, 3.09, 27.58], [1.27, 1.01, 26.96], [3.94, 3.67, 26.96], [4.52, 1.59, 26.33], [0.69, 4.25, 26.33], [3.35, 4.26, 24.79], [1.87, 1.61, 24.72], [1.28, 3.65, 24.14], [3.96, 1.0, 24.18], [4.57, 3.03, 23.53], [0.67, 0.38, 23.42], [3.32, 0.3, 22.15], [1.94, 3.05, 21.8], [1.41, 1.02, 21.34], [3.97, 3.68, 21.56], [4.97, 2.27, 20.26], [1.49, 5.17, 19.45]], "largest_force_eV_per_A": 0.079}, "notes_on_the_results": {"warnings": ["Of CoS₂'s 10 moments, 1 collapsed in the joined cell. No other order was tried, and the values belong to those states.", "The joined cell has rearranged, moving an atom of Mo in HfMo₂ by 2.4 Å and an atom of S in CoS₂ by 1.7 Å, and another search could end elsewhere.", "The crystals have begun to react or mix, and the values include that. These atoms have lost at least half of their shortest bonds to their own crystal, and are bonded to the other: 1 S of CoS₂ (from Co to Mo).", "Alone, the slab of HfMo₂ has rearranged, moving an atom of Mo by 2.6 Å, much as in the joined cell. Its bare levels are that slab's, and the work is measured against it."]}, "run_times": ["structure search with the learned potential PET-MAD and D3 (51 atoms): 135 s on 16 vCPUs (AMD EPYC).", "r²SCAN+rVV10 relaxation of a slab in our DFT code, 8 runs (21 to 51 atoms): 47 to 2,589 s each on 16 vCPUs (AMD EPYC, Intel Xeon).", "r²SCAN+rVV10 single point of a slab in our DFT code, 7 runs (21 to 51 atoms): 19 to 331 s each on 16 vCPUs (AMD EPYC, Intel Xeon)."]}